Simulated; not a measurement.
{"material": "amorphous Si₀.₉Y₀.₁O₁.₆₇N₀.₁₉ on 3C-SiC", "family": "amorphous insulators on silicon, germanium and other cubic channels", "design": {"channel": "3C-SiC", "host": "Si", "guest": "Y", "share": 0.1, "nitrogen": 0.1}, "what": "one periodic stack of amorphous Si₀.₉Y₀.₁O₁.₆₇N₀.₁₉ and 3C-SiC(001), with two interfaces", "formula": "Y3C60N7O68Si97", "method": "A stack is periodic, with two abrupt interfaces on 3C-SiC(001), and has no native oxide, interlayer, hydrogen or fixed charge. Both of the channel's faces end in Si. The insulator has just enough extra anions to take the electrons of the faces' cut bonds. The insulator was melted and quenched between the faces by the learned potential PET-MAD, with every mass set to 25 u, under restraints that keep the channel whole, its back bonds free of anions, the anions apart and the film unpolarised. Then r²SCAN relaxed it for up to about eight steps at one k-point, with the channel's inner planes held, and lined up the two sides by the potentials at their atoms. The insulator's edges are medians over 6 cells of the glass alone, which PET-MAD quenched and r²SCAN relaxed. They are from PBE0 with 1/ε∞ of exact exchange, in one snapshot of PET-MAD's zero-point and 300 K vibrations. The channel's edges are HSE06's at r²SCAN's lattice, with the valence edge raised as spin–orbit coupling raises r²SCAN's. The code is our DFT code, but for the channel's lattice and spin–orbit shift and the glass's ε∞, which are VASP's.", "check_against_measurements": {"summary": "This method failed its check, against internal photoemission from one group on 12 channels and photoemission from seven groups on silicon. Between channels, a change in the insulator's conduction edge over the channel's valence edge was 0.68 eV off (root mean square), where 0.5 was allowed and predicting no change gives 0.70. A change of insulator was 0.69 eV off for electrons, against 0.64, and 0.87 for holes, against 0.92. Without silica, both were about twice as far off as predicting no change. Against internal photoemission, the conduction edges of insulators other than silica lay 0.5 eV too low on silicon, on average, and 0.5 eV too high on germanium. Barriers for holes were 0.7 eV too high on average, and Al₂O₃'s and HfO₂'s on silicon 0.9 to 2.3 eV too high. Nine of the alloy channels weren't compared, SiGe among them. The channel's gap, which the barrier for electrons subtracts, is unchecked, as are the density, the permittivity and the bonds.", "properties": {}}, "caveats": ["The potential feels no long-range field, and it sets where the ions near the interface end up, and so the interface's dipole. Melting eight pairs again in r²SCAN moved their mean barriers by up to 0.7 eV, and the standard errors leave that out.", "A stack has a gap if r²SCAN gives it over 0.3 eV at its one k-point. The others are averaged in, and the mean is unsound if they are the majority.", "By our own rule, a cell is partly crystallised if its cations' strongest Bragg peak is over half a perfect crystal's. Glassy ones have 0.15 to 0.4 of it, and some lie between.", "The hybrid's gaps of these glasses can miss those of real films by about 2 eV either way. Silica's is 9.9 eV against a measured 8.9 (Afanas'ev and Stesmans, 2000)."], "against_photoemission": "This very pair wasn't compared. In the check's SiO₂ on 3C-SiC, the insulator's conduction edge over the channel's valence edge is within 0.1 eV of one group's measured value, and the barrier for holes is 1.09 eV above what follows from that group's gap of the insulator. Nitrogen moves the valence edge, and this design may miss by another amount.", "this_stack": {"electron_barrier_ev": 3.157, "hole_barrier_ev": 2.502, "r2scan_gap_at_one_k_point_ev": 2.433}, "mean_of_all_stacks": {"electron_barrier_ev": 3.096, "hole_barrier_ev": 2.561, "percent_with_a_gap": 100.0}, "partly_crystallised": false, "strongest_bragg_peak_of_the_cations": 0.264, "mean_atom_of_the_channel_faces": {"bonds_to_insulator_anions": 2.0, "bonds_to_insulator_cations": 0.0, "bonds_along_the_face": 0.0, "share_with_under_four_bonds": 0.0}, "largest_force_left_ev_angstrom": 0.117, "quench_ps": 13.8, "structure_from_learned_potential": {"lattice_angstrom": [[8.708, 4.354, 0.0], [-4.354, 8.708, 0.0], [0.0, 0.0, 29.57]], "sites_fractional": [["Si", 0.9815, 0.996, 0.4376], ["Si", 0.2608, 0.1018, 0.4405], ["Si", 0.2088, 0.4087, 0.4392], ["Si", 0.5055, 0.5061, 0.4425], ["Si", 0.3972, 0.8049, 0.4392], ["Si", 0.6958, 0.8984, 0.4383], ["Si", 0.6309, 0.1992, 0.4465], ["Si", 0.9093, 0.3072, 0.4397], ["Si", 0.7967, 0.6038, 0.4437], ["Si", 0.093, 0.704, 0.4396], ["C", 0.2414, 0.2542, 0.4036], ["C", 0.3446, 0.9588, 0.4059], ["C", 0.4497, 0.652, 0.4044], ["C", 0.5546, 0.3465, 0.4093], ["C", 0.6515, 0.0538, 0.4049], ["C", 0.7485, 0.7473, 0.4043], ["C", 0.8517, 0.4551, 0.4059], ["C", 0.949, 0.1547, 0.4036], ["C", 0.0427, 0.8499, 0.4027], ["C", 0.1485, 0.5537, 0.4044], ["Si", 0.0973, 0.2011, 0.3662], ["Si", 0.1971, 0.9004, 0.3676], ["Si", 0.3007, 0.6009, 0.3676], ["Si", 0.4021, 0.2987, 0.3694], ["Si", 0.4983, 0.0045, 0.3688], ["Si", 0.5991, 0.6998, 0.3676], ["Si", 0.7007, 0.3995, 0.369], ["Si", 0.7985, 0.1019, 0.3671], ["Si", 0.8961, 0.7978, 0.3669], ["Si", 0.9997, 0.5019, 0.3676], ["C", 0.15, 0.05, 0.3313], ["C", 0.45, 0.15, 0.3313], ["C", 0.35, 0.45, 0.3313], ["C", 0.65, 0.55, 0.3313], ["C", 0.55, 0.85, 0.3313], ["C", 0.85, 0.95, 0.3313], ["C", 0.75, 0.25, 0.3313], ["C", 0.05, 0.35, 0.3313], ["C", 0.95, 0.65, 0.3313], ["C", 0.25, 0.75, 0.3313], ["Si", 0.0, 0.0, 0.2945], ["Si", 0.3, 0.1, 0.2945], ["Si", 0.2, 0.4, 0.2945], ["Si", 0.5, 0.5, 0.2945], ["Si", 0.4, 0.8, 0.2945], ["Si", 0.7, 0.9, 0.2945], ["Si", 0.6, 0.2, 0.2945], ["Si", 0.9, 0.3, 0.2945], ["Si", 0.8, 0.6, 0.2945], ["Si", 0.1, 0.7, 0.2945], ["C", 0.25, 0.25, 0.2577], ["C", 0.35, 0.95, 0.2577], ["C", 0.45, 0.65, 0.2577], ["C", 0.55, 0.35, 0.2577], ["C", 0.65, 0.05, 0.2577], ["C", 0.75, 0.75, 0.2577], ["C", 0.85, 0.45, 0.2577], ["C", 0.95, 0.15, 0.2577], ["C", 0.05, 0.85, 0.2577], ["C", 0.15, 0.55, 0.2577], ["Si", 0.1, 0.2, 0.2209], ["Si", 0.2, 0.9, 0.2209], ["Si", 0.3, 0.6, 0.2209], ["Si", 0.4, 0.3, 0.2209], ["Si", 0.5, 1.0, 0.2209], ["Si", 0.6, 0.7, 0.2209], ["Si", 0.7, 0.4, 0.2209], ["Si", 0.8, 0.1, 0.2209], ["Si", 0.9, 0.8, 0.2209], ["Si", 1.0, 0.5, 0.2209], ["C", 0.15, 0.05, 0.1841], ["C", 0.45, 0.15, 0.1841], ["C", 0.35, 0.45, 0.1841], ["C", 0.65, 0.55, 0.1841], ["C", 0.55, 0.85, 0.1841], ["C", 0.85, 0.95, 0.1841], ["C", 0.75, 0.25, 0.1841], ["C", 0.05, 0.35, 0.1841], ["C", 0.95, 0.65, 0.1841], ["C", 0.25, 0.75, 0.1841], ["Si", 0.0, 0.0, 0.1472], ["Si", 0.3, 0.1, 0.1472], ["Si", 0.2, 0.4, 0.1472], ["Si", 0.5, 0.5, 0.1472], ["Si", 0.4, 0.8, 0.1472], ["Si", 0.7, 0.9, 0.1472], ["Si", 0.6, 0.2, 0.1472], ["Si", 0.9, 0.3, 0.1472], ["Si", 0.8, 0.6, 0.1472], ["Si", 0.1, 0.7, 0.1472], ["C", 0.25, 0.25, 0.1104], ["C", 0.35, 0.95, 0.1104], ["C", 0.45, 0.65, 0.1104], ["C", 0.55, 0.35, 0.1104], ["C", 0.65, 0.05, 0.1104], ["C", 0.75, 0.75, 0.1104], ["C", 0.85, 0.45, 0.1104], ["C", 0.95, 0.15, 0.1104], ["C", 0.05, 0.85, 0.1104], ["C", 0.15, 0.55, 0.1104], ["Si", 0.1001, 0.1975, 0.0748], ["Si", 0.1994, 0.9, 0.0744], ["Si", 0.2952, 0.6003, 0.0728], ["Si", 0.4, 0.2997, 0.0734], ["Si", 0.5046, 0.9997, 0.0729], ["Si", 0.6015, 0.6972, 0.0749], ["Si", 0.6981, 0.3951, 0.073], ["Si", 0.793, 0.0983, 0.0714], ["Si", 0.9015, 0.798, 0.0728], ["Si", 0.0045, 0.4986, 0.0728], ["C", 0.1498, 0.0484, 0.0378], ["C", 0.453, 0.1507, 0.0364], ["C", 0.3428, 0.45, 0.0349], ["C", 0.6503, 0.5469, 0.0382], ["C", 0.5544, 0.8439, 0.0376], ["C", 0.844, 0.9468, 0.0349], ["C", 0.7397, 0.2459, 0.0318], ["C", 0.0482, 0.3427, 0.0376], ["C", 0.9601, 0.6475, 0.0342], ["C", 0.2468, 0.7534, 0.0363], ["Si", 0.9945, 0.0118, 0.002], ["Si", 0.3054, 0.0866, 0.0027], ["Si", 0.1982, 0.3678, 0.9995], ["Si", 0.4955, 0.5136, 0.0021], ["Si", 0.4008, 0.7975, 0.0028], ["Si", 0.7064, 0.8607, 0.9981], ["Si", 0.5744, 0.2213, 0.9904], ["Si", 0.8978, 0.2968, 0.0001], ["Si", 0.8072, 0.5819, 0.0027], ["Si", 0.0993, 0.7321, 0.9948], ["O", 0.309, 0.6879, 0.5468], ["Si", 0.4731, 0.2831, 0.7852], ["Si", 0.7498, 0.9168, 0.7954], ["O", 0.0496, 0.5657, 0.5583], ["Si", 0.1136, 0.2854, 0.7001], ["O", 0.5724, 0.1285, 0.4931], ["O", 0.4641, 0.7353, 0.8042], ["O", 0.8035, 0.2405, 0.7531], ["N", 0.2642, 0.5365, 0.6165], ["Y", 0.4186, 0.3045, 0.8948], ["N", 0.5358, 0.2378, 0.7313], ["O", 0.1279, 0.4337, 0.9553], ["N", 0.6475, 0.5592, 0.4776], ["O", 0.6669, 0.5273, 0.788], ["O", 0.1845, 0.6038, 0.7905], ["Si", 0.5218, 0.5773, 0.8127], ["O", 0.9395, 0.9821, 0.6154], ["Si", 0.1, 0.6144, 0.6108], ["O", 0.0575, 0.3702, 0.473], ["O", 0.5501, 0.8477, 0.4618], ["O", 0.0446, 0.0299, 0.8788], ["Si", 0.0705, 0.4117, 0.5356], ["O", 0.7531, 0.0823, 0.6791], ["Si", 0.6948, 0.1432, 0.729], ["O", 0.2753, 0.2865, 0.686], ["O", 0.427, 0.4479, 0.7976], ["O", 0.7631, 0.7171, 0.9744], ["O", 0.4855, 0.4109, 0.6596], ["O", 0.4182, 0.1451, 0.5691], ["Si", 0.1697, 0.1462, 0.7844], ["O", 0.0377, 0.8765, 0.9736], ["Y", 0.8186, 0.3105, 0.8206], ["O", 0.0729, 0.6918, 0.7181], ["O", 0.9504, 0.1535, 0.9741], ["O", 0.5029, 0.669, 0.6432], ["O", 0.0875, 0.5421, 0.8735], ["Si", 0.1768, 0.5741, 0.7363], ["O", 0.9766, 0.3013, 0.5576], ["O", 0.7887, 0.7693, 0.775], ["O", 0.8742, 0.8262, 0.6844], ["O", 0.9188, 0.2736, 0.884], ["Si", 0.8017, 0.6084, 0.7703], ["Si", 0.1871, 0.5407, 0.9179], ["N", 0.2386, 0.7633, 0.4678], ["Si", 0.5346, 0.7915, 0.8533], ["O", 0.6022, 0.7182, 0.5598], ["Si", 0.0622, 0.1993, 0.8737], ["Si", 0.0928, 0.9291, 0.6007], ["O", 0.2157, 0.2374, 0.887], ["O", 0.328, 0.1778, 0.4836], ["O", 0.1095, 0.1539, 0.7341], ["O", 0.7766, 0.2577, 0.4682], ["Y", 0.8648, 0.3799, 0.6166], ["O", 0.2357, 0.4076, 0.5356], ["Si", 0.2511, 0.8237, 0.5225], ["Si", 0.4273, 0.0958, 0.5179], ["N", 0.3656, 0.9446, 0.9715], ["Si", 0.5591, 0.7862, 0.6083], ["N", 0.5337, 0.1503, 0.9384], ["Si", 0.0332, 0.9426, 0.8328], ["Si", 0.3903, 0.5516, 0.6577], ["O", 0.4568, 0.1273, 0.6533], ["Si", 0.9344, 0.6698, 0.6877], ["O", 0.9483, 0.6532, 0.4666], ["O", 0.8263, 0.5763, 0.718], ["O", 0.6656, 0.0043, 0.7588], ["O", 0.5727, 0.6263, 0.8643], ["O", 0.0276, 0.7784, 0.8375], ["O", 0.4527, 0.6569, 0.9759], ["O", 0.8495, 0.4414, 0.9744], ["O", 0.353, 0.4589, 0.4627], ["O", 0.3724, 0.938, 0.5164], ["Si", 0.3258, 0.5269, 0.5615], ["O", 0.6511, 0.9233, 0.9512], ["O", 0.6892, 0.8757, 0.6247], ["O", 0.3199, 0.5832, 0.7072], ["O", 0.5778, 0.2577, 0.8275], ["O", 0.6636, 0.8883, 0.8407], ["O", 0.92, 0.545, 0.8048], ["O", 0.3256, 0.2044, 0.7902], ["O", 0.2622, 0.2276, 0.9759], ["Si", 0.3776, 0.0503, 0.6128], ["N", 0.963, 0.5742, 0.6419], ["O", 0.1187, 0.0454, 0.4645], ["O", 0.8403, 0.948, 0.4649], ["O", 0.1042, 0.4261, 0.7306], ["O", 0.2112, 0.0371, 0.6169], ["O", 0.8896, 0.9948, 0.8089], ["O", 0.119, 0.8979, 0.546], ["O", 0.0603, 0.2306, 0.8164], ["O", 0.4571, 0.8876, 0.89], ["O", 0.1633, 0.6803, 0.947], ["Si", 0.5019, 0.9805, 0.9349], ["O", 0.1614, 0.9865, 0.8005], ["O", 0.4809, 0.4835, 0.5497], ["Si", 0.0614, 0.6197, 0.827], ["Si", 0.4374, 0.2656, 0.6835], ["O", 0.4348, 0.8969, 0.6049], ["O", 0.0061, 0.2768, 0.6607], ["O", 0.3396, 0.5061, 0.9036], ["Si", 0.8148, 0.9455, 0.652], ["Si", 0.6276, 0.5616, 0.5395], ["O", 0.746, 0.4821, 0.5641], ["O", 0.5373, 0.382, 0.9703], ["O", 0.1245, 0.7777, 0.6204]]}, "structure_after_r2scan": {"lattice_angstrom": [[8.708, 4.354, 0.0], [-4.354, 8.708, 0.0], [0.0, 0.0, 29.57]], "sites_fractional": [["Si", 0.9837, 0.9957, 0.4381], ["Si", 0.2625, 0.1011, 0.4414], ["Si", 0.2119, 0.4092, 0.4396], ["Si", 0.5084, 0.5056, 0.4431], ["Si", 0.4002, 0.8045, 0.4397], ["Si", 0.6982, 0.8984, 0.4385], ["Si", 0.6327, 0.1989, 0.4465], ["Si", 0.9094, 0.3063, 0.4398], ["Si", 0.8005, 0.6041, 0.444], ["Si", 0.0957, 0.7039, 0.4402], ["C", 0.2432, 0.2538, 0.4045], ["C", 0.3459, 0.9585, 0.4064], ["C", 0.4518, 0.6515, 0.4048], ["C", 0.5563, 0.3463, 0.4096], ["C", 0.6527, 0.0535, 0.405], ["C", 0.7504, 0.7471, 0.4045], ["C", 0.8544, 0.4549, 0.4061], ["C", 0.9506, 0.1544, 0.404], ["C", 0.0445, 0.8496, 0.4032], ["C", 0.1505, 0.5537, 0.4047], ["Si", 0.099, 0.2014, 0.3666], ["Si", 0.1981, 0.9007, 0.368], ["Si", 0.3021, 0.6009, 0.368], ["Si", 0.4028, 0.2989, 0.3697], ["Si", 0.499, 0.0042, 0.369], ["Si", 0.6002, 0.7001, 0.3679], ["Si", 0.7019, 0.3993, 0.3692], ["Si", 0.7993, 0.102, 0.3673], ["Si", 0.8978, 0.7979, 0.3672], ["Si", 0.0015, 0.5023, 0.3678], ["C", 0.15, 0.05, 0.3313], ["C", 0.45, 0.15, 0.3313], ["C", 0.35, 0.45, 0.3313], ["C", 0.65, 0.55, 0.3313], ["C", 0.55, 0.85, 0.3313], ["C", 0.85, 0.95, 0.3313], ["C", 0.75, 0.25, 0.3313], ["C", 0.05, 0.35, 0.3313], ["C", 0.95, 0.65, 0.3313], ["C", 0.25, 0.75, 0.3313], ["Si", 0.0, 0.0, 0.2945], ["Si", 0.3, 0.1, 0.2945], ["Si", 0.2, 0.4, 0.2945], ["Si", 0.5, 0.5, 0.2945], ["Si", 0.4, 0.8, 0.2945], ["Si", 0.7, 0.9, 0.2945], ["Si", 0.6, 0.2, 0.2945], ["Si", 0.9, 0.3, 0.2945], ["Si", 0.8, 0.6, 0.2945], ["Si", 0.1, 0.7, 0.2945], ["C", 0.25, 0.25, 0.2577], ["C", 0.35, 0.95, 0.2577], ["C", 0.45, 0.65, 0.2577], ["C", 0.55, 0.35, 0.2577], ["C", 0.65, 0.05, 0.2577], ["C", 0.75, 0.75, 0.2577], ["C", 0.85, 0.45, 0.2577], ["C", 0.95, 0.15, 0.2577], ["C", 0.05, 0.85, 0.2577], ["C", 0.15, 0.55, 0.2577], ["Si", 0.1, 0.2, 0.2209], ["Si", 0.2, 0.9, 0.2209], ["Si", 0.3, 0.6, 0.2209], ["Si", 0.4, 0.3, 0.2209], ["Si", 0.5, 1.0, 0.2209], ["Si", 0.6, 0.7, 0.2209], ["Si", 0.7, 0.4, 0.2209], ["Si", 0.8, 0.1, 0.2209], ["Si", 0.9, 0.8, 0.2209], ["Si", 1.0, 0.5, 0.2209], ["C", 0.15, 0.05, 0.1841], ["C", 0.45, 0.15, 0.1841], ["C", 0.35, 0.45, 0.1841], ["C", 0.65, 0.55, 0.1841], ["C", 0.55, 0.85, 0.1841], ["C", 0.85, 0.95, 0.1841], ["C", 0.75, 0.25, 0.1841], ["C", 0.05, 0.35, 0.1841], ["C", 0.95, 0.65, 0.1841], ["C", 0.25, 0.75, 0.1841], ["Si", 0.0, 0.0, 0.1472], ["Si", 0.3, 0.1, 0.1472], ["Si", 0.2, 0.4, 0.1472], ["Si", 0.5, 0.5, 0.1472], ["Si", 0.4, 0.8, 0.1472], ["Si", 0.7, 0.9, 0.1472], ["Si", 0.6, 0.2, 0.1472], ["Si", 0.9, 0.3, 0.1472], ["Si", 0.8, 0.6, 0.1472], ["Si", 0.1, 0.7, 0.1472], ["C", 0.25, 0.25, 0.1104], ["C", 0.35, 0.95, 0.1104], ["C", 0.45, 0.65, 0.1104], ["C", 0.55, 0.35, 0.1104], ["C", 0.65, 0.05, 0.1104], ["C", 0.75, 0.75, 0.1104], ["C", 0.85, 0.45, 0.1104], ["C", 0.95, 0.15, 0.1104], ["C", 0.05, 0.85, 0.1104], ["C", 0.15, 0.55, 0.1104], ["Si", 0.1005, 0.1974, 0.0746], ["Si", 0.1994, 0.8996, 0.0744], ["Si", 0.2958, 0.6003, 0.0728], ["Si", 0.4001, 0.2994, 0.0734], ["Si", 0.5047, 0.9997, 0.073], ["Si", 0.6015, 0.6975, 0.0749], ["Si", 0.6982, 0.3953, 0.073], ["Si", 0.7936, 0.0984, 0.0716], ["Si", 0.9019, 0.7978, 0.0727], ["Si", 0.0045, 0.4986, 0.0729], ["C", 0.1501, 0.0476, 0.0383], ["C", 0.4534, 0.1503, 0.0368], ["C", 0.3435, 0.4498, 0.0354], ["C", 0.6508, 0.5471, 0.0387], ["C", 0.5549, 0.8447, 0.0382], ["C", 0.8445, 0.9469, 0.0356], ["C", 0.74, 0.246, 0.0324], ["C", 0.0486, 0.3434, 0.0379], ["C", 0.9607, 0.6472, 0.0345], ["C", 0.2475, 0.7533, 0.0366], ["Si", 0.995, 0.0106, 0.0027], ["Si", 0.3058, 0.0862, 0.003], ["Si", 0.199, 0.3684, 0.0003], ["Si", 0.4963, 0.5132, 0.003], ["Si", 0.402, 0.7981, 0.0031], ["Si", 0.7072, 0.8626, 0.9992], ["Si", 0.5758, 0.2208, 0.9913], ["Si", 0.8984, 0.2967, 0.0009], ["Si", 0.8072, 0.5829, 0.0032], ["Si", 0.1006, 0.7311, 0.9953], ["O", 0.323, 0.6822, 0.5469], ["Si", 0.4967, 0.2796, 0.7854], ["Si", 0.771, 0.9142, 0.7979], ["O", 0.0672, 0.5608, 0.5587], ["Si", 0.1353, 0.2803, 0.6999], ["O", 0.5758, 0.1282, 0.4932], ["O", 0.4827, 0.7339, 0.805], ["O", 0.8271, 0.2354, 0.7538], ["N", 0.2827, 0.5326, 0.6175], ["Y", 0.4393, 0.314, 0.894], ["N", 0.5583, 0.235, 0.7316], ["O", 0.1326, 0.4342, 0.9555], ["N", 0.6528, 0.5574, 0.478], ["O", 0.6857, 0.5287, 0.789], ["O", 0.2062, 0.5978, 0.7909], ["Si", 0.5404, 0.576, 0.8131], ["O", 0.9601, 0.9784, 0.618], ["Si", 0.1178, 0.6093, 0.6114], ["O", 0.065, 0.3728, 0.475], ["O", 0.5533, 0.8476, 0.4621], ["O", 0.0756, 0.0269, 0.8791], ["Si", 0.0859, 0.4061, 0.5358], ["O", 0.7725, 0.0739, 0.6811], ["Si", 0.7166, 0.1387, 0.7303], ["O", 0.2972, 0.2835, 0.6861], ["O", 0.4477, 0.4433, 0.7995], ["O", 0.7626, 0.7187, 0.9756], ["O", 0.5069, 0.4083, 0.6602], ["O", 0.4309, 0.1424, 0.5697], ["Si", 0.1948, 0.1405, 0.7838], ["O", 0.0386, 0.8754, 0.9747], ["Y", 0.8413, 0.3057, 0.8212], ["O", 0.0919, 0.6851, 0.7189], ["O", 0.9498, 0.1526, 0.9758], ["O", 0.5229, 0.666, 0.6441], ["O", 0.1026, 0.538, 0.8733], ["Si", 0.1974, 0.5682, 0.7364], ["O", 0.9942, 0.296, 0.5592], ["O", 0.811, 0.7687, 0.7764], ["O", 0.8935, 0.82, 0.6857], ["O", 0.9445, 0.2688, 0.8837], ["Si", 0.8211, 0.6078, 0.7708], ["Si", 0.1957, 0.5408, 0.9189], ["N", 0.2422, 0.7615, 0.4688], ["Si", 0.5509, 0.7888, 0.8544], ["O", 0.6194, 0.7133, 0.5603], ["Si", 0.0888, 0.1962, 0.8732], ["Si", 0.1116, 0.9235, 0.6027], ["O", 0.2401, 0.2389, 0.8875], ["O", 0.3292, 0.1736, 0.4854], ["O", 0.1338, 0.1482, 0.7337], ["O", 0.7783, 0.2581, 0.4688], ["Y", 0.8823, 0.3737, 0.6166], ["O", 0.2509, 0.3991, 0.5379], ["Si", 0.2613, 0.818, 0.5232], ["Si", 0.4326, 0.093, 0.5183], ["N", 0.3688, 0.9454, 0.9718], ["Si", 0.579, 0.7821, 0.6087], ["N", 0.5361, 0.1522, 0.939], ["Si", 0.0577, 0.9392, 0.8333], ["Si", 0.4101, 0.5481, 0.658], ["O", 0.479, 0.1238, 0.6535], ["Si", 0.9538, 0.6637, 0.6882], ["O", 0.951, 0.6534, 0.4671], ["O", 0.844, 0.5733, 0.7188], ["O", 0.6857, 0.004, 0.7622], ["O", 0.5867, 0.6224, 0.8656], ["O", 0.0517, 0.7751, 0.838], ["O", 0.4541, 0.6566, 0.9774], ["O", 0.8497, 0.4416, 0.9755], ["O", 0.3557, 0.4591, 0.4635], ["O", 0.3812, 0.9342, 0.5179], ["Si", 0.3408, 0.5213, 0.5622], ["O", 0.6542, 0.9285, 0.9528], ["O", 0.7101, 0.8693, 0.6256], ["O", 0.3415, 0.5783, 0.708], ["O", 0.6035, 0.2562, 0.8273], ["O", 0.684, 0.8815, 0.843], ["O", 0.94, 0.5434, 0.8047], ["O", 0.3507, 0.1982, 0.7907], ["O", 0.26, 0.2272, 0.9775], ["Si", 0.3969, 0.0463, 0.6135], ["N", 0.9815, 0.5678, 0.6425], ["O", 0.12, 0.0446, 0.4654], ["O", 0.8421, 0.9481, 0.4651], ["O", 0.1259, 0.4196, 0.7312], ["O", 0.2312, 0.0299, 0.6193], ["O", 0.9103, 0.9922, 0.8122], ["O", 0.1318, 0.8921, 0.5482], ["O", 0.0876, 0.2255, 0.8162], ["O", 0.4695, 0.8857, 0.89], ["O", 0.1651, 0.6799, 0.9475], ["Si", 0.5054, 0.9823, 0.9351], ["O", 0.1839, 0.9811, 0.7999], ["O", 0.4959, 0.4785, 0.5508], ["Si", 0.0818, 0.6162, 0.8265], ["Si", 0.4593, 0.2624, 0.6836], ["O", 0.4564, 0.8942, 0.6055], ["O", 0.025, 0.2725, 0.6613], ["O", 0.3504, 0.5096, 0.9066], ["Si", 0.8344, 0.9392, 0.6534], ["Si", 0.6416, 0.5569, 0.5394], ["O", 0.7611, 0.478, 0.5641], ["O", 0.5402, 0.382, 0.9714], ["O", 0.1435, 0.7721, 0.6224]]}, "definitions": "The barrier for holes is the channel's valence edge less the insulator's, and that for electrons is the insulator's conduction edge less the channel's. By our own rule, the glass's valence edge passes over one filled level for every 20 anions, which in oxides usually puts it 0.2 to 0.7 eV under the highest, and with nitrogen can put it further. Its conduction edge passes over up to as many empty levels that are spread over fewer than ten atoms.", "run_times": ["r²SCAN and HSE06 on the channel's crystal in our DFT code (8 atoms): 9 s on 16 vCPUs (AMD EPYC).", "melt, quench and vibrations of the glass with PET-MAD, 6 runs (114 atoms): 2,465 to 4,131 s each on 4 vCPUs (AMD EPYC).", "r²SCAN relaxation of the glass in our DFT code, 6 runs (114 atoms): 252 to 622 s each on 16 vCPUs (Intel Xeon).", "levels of the glass in our DFT code, once with HSE06 and twice with dielectric-dependent PBE0, 6 runs (114 atoms): 255 to 846 s each on 16 vCPUs (Intel Xeon).", "melt and quench of the insulator on the channel with PET-MAD, 10 runs (235 atoms): 722 to 1,293 s each on 16 vCPUs (AMD EPYC, Intel Xeon).", "r²SCAN relaxation of the stack in our DFT code, 10 runs (235 atoms): 107 to 227 s each on 16 vCPUs (Intel Xeon)."]}